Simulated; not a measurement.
{"formula": "Cd2SnGeP4", "space_group": "I-4", "property": "surface energy and band edges", "of": {"face": "(1 0 1)", "terminations": ["half a plane of P, with Cd at 0.76 Å, P at 1.54 Å and Sn at 2.05 Å beneath it as cut", "half a plane of P, with Cd at 0.54 Å beneath it as cut"]}, "method": {"name": "r²SCAN on a slab, with HSE06 for the band edges that are marked so", "program": "dft", "known_error": "In our tests on ten faces, ionisation energies were on average 0.4 eV off in HSE06 and 0.8 in r²SCAN, and up to 1.1 and 1.7 too low (MgO), and seven faces' affinities 0.3 and 0.4 eV off on average, and up to 0.9 and 1.2; the surface energy is untested."}, "notes": ["The band edges are the crystal's own, and leave out the face's states in the gap, which either side may hold.", "The cut leaves half of one plane on each side, and a face that ends in a whole plane can have very different values.", "The cut breaks 8.1 Cd–P (2.56 to 2.59 Å), 1.4 Ge–P (2.34 Å) and 1.4 Sn–P (2.52 Å) bonds per nm², for the two new faces together.", "The slab's two sides differ, so its energy and stress are their means, and any pair of numbers is in the order of the terminations.", "The slab is bare and stoichiometric. A learned potential (PET-OMat) chose its cut and starting positions, from which r²SCAN relaxed it, with its middle held. A reconstruction may have been missed.", "The values leave out spin–orbit coupling."], "caution": "Some of these results are doubtful; see the notes after them.", "values": {"mean_surface_energy_J_per_m2": 0.81, "ionisation_energy_eV": [4.85, 5.42], "electron_affinity_eV": [3.84, 4.41], "ionisation_energy_hse06_eV": [5.04, 5.65], "electron_affinity_hse06_eV": [3.64, 4.25], "filled_surface_states_above_valence_top_eV": 0.2, "empty_surface_states_below_conduction_bottom_eV": 0.37, "mean_tensile_surface_stress_averaged_over_directions_N_per_m": 1.3, "outer_atoms_move_out_from_slab_middle_A": [{"P": -0.46}, {"P": 0.17}]}, "structure": {"cell": {"a": 5.845, "c": 11.227}, "sites": [["Cd", "2a", 0, 0, 0], ["Cd", "2c", 0, 0.5, 0.25], ["Sn", "2b", 0, 0, 0.5], ["Ge", "2d", 0, 0.5, 0.75], ["P", "8g", 0.2293, 0.2649, 0.6309]], "relaxed_in": "r²SCAN", "starting_structure": "a calculated one from the Open Quantum Materials Database", "slab": {"atoms": 64, "thickness_A": 20.7, "surface_cell": {"a": 6.97, "b": 10.81, "gamma": 101.0}}}, "ground_state": {"method": "r²SCAN", "program": "dft", "energy_above_hull_meV_per_atom": 4, "magnetic_order": "none"}, "notes_on_the_results": {"notes": ["Relaxing forms new P–P bonds of 2.24 Å.", "It moves Cd atoms by up to 1.6 Å, so the values are of a face that has rearranged, and may no longer end as it was cut.", "Another cut of this face gives 0.92 J/m², as the mean of its two sides.", "The remaining notes are on the crystal's structure and ground state.", "At its size, the gap in r²SCAN is typically 20 to 40% too narrow, by our tests, and can be under half the real one."]}, "run_times": {"this_property": ["The learned potential PET-OMat, first guess at the structure, which DFT may not use (8 atoms): 8 s on 4 vCPUs (Intel Xeon).", "The learned potential PET-OMat, screening and relaxations of candidate slabs, 3 runs (at most 128 atoms): from 49 s (1 face) to 3.4 min (14 faces) on 16 vCPUs, summing to 5.4 min.", "r²SCAN single point, 26 runs: from 18 s (16 atoms, 105 k-points) to 5.4 min (64 atoms, 50 k-points, cell with vacuum) on 16 vCPUs, summing to 40 min.", "r²SCAN single point, 8 runs: from 12 s (8 atoms, 54 k-points) to 42 s (24 atoms, 9 k-points, cell with vacuum) on 4 vCPUs (AMD EPYC), summing to 3.0 min.", "r²SCAN relaxation in a fixed cell, 9 runs (cell with vacuum): from 28 s (24 atoms, 9 k-points, 5 steps) to 4.7 min (64 atoms, 21 k-points, 7 steps) on 16 vCPUs (AMD EPYC), summing to 17 min.", "r²SCAN single point with band energies, 3 runs (cell with vacuum): from 58 s (40 atoms, 9 k-points, bands at 20 k-points) to 2.9 min (64 atoms, 15 k-points, bands at 17 k-points) on 16 vCPUs (AMD EPYC), summing to 6.5 min.", "r²SCAN single point with band energies, 2 runs (8 atoms, bands at 1 k-point): 7 s (75 k-points) and 10 s (4×4×4 k-mesh) on 4 vCPUs (AMD EPYC).", "HSE06 single point with band energies (8 atoms, 75 k-points, bands at 3 k-points): 29 s on 16 vCPUs (Intel Xeon).", "HSE06 single point, 3 runs (cell with vacuum): from 3.4 min (24 atoms, 4 k-points) to 55 min (48 atoms, 6 k-points) on 16 vCPUs (AMD EPYC), summing to 1.9 h.", "HSE06 single point, unfinished (48 atoms, 8 k-points, cell with vacuum): 5.0 h on 16 vCPUs (AMD EPYC).", "Together these used 129 vCPU-hours.", "These runs were for 6 cuts of its faces together."]}}